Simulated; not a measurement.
{"formula": "CaAuAs", "space_group": "P6_3/mmc", "property": "electron–phonon coupling and superconductivity", "method": {"name": "An attempt at harmonic phonons and their coupling to the electrons by linear response in PBEsol, with spin–orbit coupling", "program": "dft", "known_error": "In our tests on 11 heavy superconductors it gave 0.4 to 3.4 times the measured transition temperatures, and typically 0.8 times."}, "notes": ["The second relaxation has no spin–orbit coupling.", "It's in PBEsol since the DFT code's linear response in r²SCAN doesn't take spin–orbit coupling."], "values": {"electron_phonon_coupling_lambda": null, "superconducting_temperature_K": null}, "structure": {"cell": {"a": 4.411, "c": 7.966}, "sites": [["Ca", "2a", 0, 0, 0], ["Au", "2c", "1/3", "2/3", 0.25], ["As", "2d", "1/3", "2/3", 0.75]], "relaxed_in": "r²SCAN", "starting_structure": "a calculated one from the Materials Project"}, "ground_state": {"method": "r²SCAN", "program": "dft", "energy_above_hull_meV_per_atom": 0, "magnetic_order": "none"}, "notes_on_the_results": {"notes": ["No value is given. In PBEsol it has an imaginary harmonic phonon, of 4.6i meV at Γ. The crystal may distort, or be held by its atoms' own motion, or the functional may be wrong. A mode this small can also come from too few k-points. In that phonon, As has 83% of the atoms' mean square displacement and Au 14%. That displacement is 100% along c. Of the mean square motion between As and its nearest neighbours (Au), nearly all is across the bonds. The run stops at the first phonon past about 2.5i meV, so any that it hadn't reached may be more strongly imaginary. For the linear response, the crystal was first relaxed again in PBEsol, where its volume is 2.7% smaller."]}, "run_times": {"this_property": ["PBEsol single point, 3 runs (6 atoms): from 3 s (75 k-points) to 7 s (847 k-points) on 4 vCPUs (AMD EPYC), summing to 16 s.", "PBEsol relaxation, 2 runs (6 atoms): 6 s (405 k-points, 3 steps) and 9 s (196 k-points, 5 steps) on 4 vCPUs (AMD EPYC).", "PBEsol+SOC DFPT electron–phonon coupling with its ground state, Boltzmann resistivity and Eliashberg equations, stopped early after an imaginary phonon (6 atoms, 486 k-points, 18-point q-mesh): 3.1 min on 60 vCPUs (Intel Xeon).", "Together these used 3.2 vCPU-hours."]}}